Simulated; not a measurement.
{"formula": "Sr3In(BO3)3", "space_group": "R-3", "property": "Raman spectrum", "method": {"name": "harmonic modes at Γ, from force constants, Born charges and Raman tensors by perturbation theory in r²SCAN, with Placzek's formula for a powder's areas at 532 nm and 300 K, off resonance", "program": "The DFT code, with our own scripts for the modes, their symmetries and their areas", "known_error": "In our tests on 40 insulators, half of 110 measured Raman lines were met within 1.4%, and nine in ten within 7%; the line of largest area was the one that is measured strongest in 8 of 10 crystals (whose spectra we took from memory), and no efficiency was set against a measured one."}, "notes": ["Strongest means of largest area. Widths aren't calculated, and a narrow line may stand taller.", "Only a few kinds of bond are examined in naming a mode's motion, so it may also stretch others.", "The remaining notes are on the crystal's structure and ground state.", "The gap in r²SCAN is typically 20 to 30% too narrow, by our tests."], "caution": "Some of these results are doubtful; see the notes after them.", "structure": {"cell": {"a": 12.188, "c": 9.195}, "sites": [["Sr", "18f", 0.0398, 0.4696, 0.3071], ["In", "3a", 0, 0, 0], ["In", "3b", 0, 0, 0.5], ["B", "18f", 0.0566, 0.1944, 0.2348], ["O", "18f", 0.0055, 0.2634, 0.1825], ["O", "18f", 0.0327, 0.8768, 0.1457], ["O", "18f", 0.0518, 0.1711, 0.383]], "relaxed_in": "r²SCAN", "starting_structure": "a calculated one from the Materials Cloud three-dimensional crystals database, as copied in the data set Massive Atomic Diversity"}, "values": {"lines_allowed_by_symmetry": 30, "strongest_line_cm-1": 353, "strongest_line_percent_of_area": 17, "strongest_line_efficiency_1e-9_per_cm_per_sr": 24, "total_efficiency_1e-9_per_cm_per_sr": 140, "lines": [{"frequency_cm-1": 96, "symmetry": "Ag", "area_percent_of_strongest": 1, "kinetic_energy_and_motion": "Sr 97%"}, {"frequency_cm-1": 102, "symmetry": "Eg", "area_percent_of_strongest": 10, "kinetic_energy_and_motion": "Sr 94%"}, {"frequency_cm-1": 107, "symmetry": "Ag", "area_percent_of_strongest": 10, "kinetic_energy_and_motion": "Sr 69%, O 30%"}, {"frequency_cm-1": 133, "symmetry": "Eg", "area_percent_of_strongest": 3, "kinetic_energy_and_motion": "Sr 89%"}, {"frequency_cm-1": 139, "symmetry": "Ag", "area_percent_of_strongest": 16, "kinetic_energy_and_motion": "O 75%, Sr 17%"}, {"frequency_cm-1": 156, "symmetry": "Ag", "area_percent_of_strongest": 6, "kinetic_energy_and_motion": "Sr 93%"}, {"frequency_cm-1": 163, "symmetry": "Eg", "area_percent_of_strongest": 10, "kinetic_energy_and_motion": "Sr 77%, O 21%"}, {"frequency_cm-1": 188, "symmetry": "Eg", "area_percent_of_strongest": 5, "kinetic_energy_and_motion": "O 78%, Sr 18%; turns BO₃ groups"}, {"frequency_cm-1": 189, "symmetry": "Ag", "area_percent_of_strongest": 5, "kinetic_energy_and_motion": "O 80%"}, {"frequency_cm-1": 200, "symmetry": "Eg", "area_percent_of_strongest": 23, "kinetic_energy_and_motion": "O 80%; shifts BO₃ groups"}, {"frequency_cm-1": 229, "symmetry": "Eg", "area_percent_of_strongest": 26, "kinetic_energy_and_motion": "O 83%"}, {"frequency_cm-1": 241, "symmetry": "Ag", "area_percent_of_strongest": 21, "kinetic_energy_and_motion": "O 86%; turns BO₃ groups"}, {"frequency_cm-1": 265, "symmetry": "Ag", "area_percent_of_strongest": 56, "kinetic_energy_and_motion": "O 82%; shifts BO₃ groups"}, {"frequency_cm-1": 272, "symmetry": "Eg", "area_percent_of_strongest": 22, "kinetic_energy_and_motion": "O 85%; shifts BO₃ groups"}, {"frequency_cm-1": 293, "symmetry": "Eg", "area_percent_of_strongest": 10, "kinetic_energy_and_motion": "O 87%"}, {"frequency_cm-1": 305, "symmetry": "Eg", "area_percent_of_strongest": 45, "kinetic_energy_and_motion": "O 95%; turns BO₃ groups"}, {"frequency_cm-1": 353, "symmetry": "Ag", "area_percent_of_strongest": 100, "kinetic_energy_and_motion": "O 89%"}, {"frequency_cm-1": 419, "symmetry": "Ag", "area_percent_of_strongest": 70, "kinetic_energy_and_motion": "O 90%; turns BO₃ groups"}, {"frequency_cm-1": 575, "symmetry": "Eg", "area_percent_of_strongest": 4, "kinetic_energy_and_motion": "O 90%; bends BO₃ groups"}, {"frequency_cm-1": 585, "symmetry": "Ag", "area_percent_of_strongest": 8, "kinetic_energy_and_motion": "O 91%; bends BO₃ groups"}, {"frequency_cm-1": 606, "symmetry": "Eg", "area_percent_of_strongest": 2, "kinetic_energy_and_motion": "O 91%; bends BO₃ groups"}, {"frequency_cm-1": 606, "symmetry": "Ag", "area_percent_of_strongest": 38, "kinetic_energy_and_motion": "O 88%; bends BO₃ groups"}, {"frequency_cm-1": 765, "symmetry": "Eg", "area_percent_of_strongest": 8, "kinetic_energy_and_motion": "B 77%, O 23%; bends BO₃ groups"}, {"frequency_cm-1": 767, "symmetry": "Ag", "area_percent_of_strongest": 9, "kinetic_energy_and_motion": "B 76%, O 24%; bends BO₃ groups"}, {"frequency_cm-1": 930, "symmetry": "Eg", "area_percent_of_strongest": 5, "kinetic_energy_and_motion": "O 99%; stretches B–O symmetrically"}, {"frequency_cm-1": 937, "symmetry": "Ag", "area_percent_of_strongest": 45, "kinetic_energy_and_motion": "O 99%; stretches B–O symmetrically"}, {"frequency_cm-1": 1186, "symmetry": "Eg", "area_percent_of_strongest": 8, "kinetic_energy_and_motion": "B 76%, O 24%; stretches B–O antisymmetrically"}, {"frequency_cm-1": 1296, "symmetry": "Ag", "area_percent_of_strongest": 5, "kinetic_energy_and_motion": "B 71%, O 29%; stretches B–O antisymmetrically"}, {"frequency_cm-1": 1298, "symmetry": "Eg", "area_percent_of_strongest": 10, "kinetic_energy_and_motion": "B 73%, O 27%; stretches B–O antisymmetrically"}, {"frequency_cm-1": 1315, "symmetry": "Ag", "area_percent_of_strongest": 10, "kinetic_energy_and_motion": "B 72%, O 28%; stretches B–O antisymmetrically"}], "optical_modes_by_where_symmetry_allows_them": {"Raman": "15Ag + 15Eg", "infrared": "16Au + 16Eu"}, "mean_electronic_permittivity": 3.1}, "ground_state": {"method": "r²SCAN", "program": "dft", "energy_above_hull_meV_per_atom": 0, "magnetic_order": "none"}, "notes_on_the_results": {"notes": ["The line at 419 cm⁻¹ is 70% as strong as the strongest, so the calculation's error could make them change places.", "In the vibration at 353 cm⁻¹, with the largest move of an atom taken as 0.1 Å, the first-order changes of length include −0.01 to +0.02 Å for B–O (1.36 to 1.39 Å long, and changing most at 1.39), −0.01 to +0.08 Å for In–O (2.14 to 2.19 Å long, and changing most at 2.14) and −0.08 to +0.04 Å for Sr–O (2.49 to 2.83 Å long, and changing most at 2.49).", "For the three strongest lines, the sites with at least 15% of the kinetic energy are: O3 (48%) and O1 (36%) in the Ag line at 353 cm⁻¹; O2 (84%) in the Ag line at 419 cm⁻¹; O3 (33%), O2 (33%) and O1 (16%) in the Ag line at 265 cm⁻¹. An element's sites are numbered in the structure's order.", "A separate calculation of its harmonic spectrum, by frozen waves, found no imaginary mode at its own wavevectors."]}, "run_times": {"this_property": ["r²SCAN DFPT Γ-point phonons, permittivity and Born charges with their ground state (32 atoms, 3×3×3 k-mesh, further k-points of its own for the field's response): 61 s on 16 vCPUs (AMD EPYC).", "r²SCAN DFPT Raman tensors and χ⁽²⁾ with their ground state (32 atoms, 2×2×2 k-mesh, 3×3×3 k-mesh for the density and further k-points of its own for the field's response): 85 s on 16 vCPUs (AMD EPYC).", "Together these used 39 vCPU-minutes."]}}